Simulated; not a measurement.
{"series": "β-Hydride elimination from OEt in Zr(OEt)Z3, in the gas", "what_changes": "the ligand Z, which stays", "about": "These values are gathered from the members' own records, and the series may have further members that aren't given here. A pair of members is compared in the methods that have both. The methods disagree on it if two put it in opposite orders, each by more than any stated margin, and it's otherwise too close to tell if one is within that margin. Signs are counted likewise. A percentage is null where the mean size is within the margin. Agreement between methods doesn't show that they're right.", "quantities": [{"quantity": "the reaction's enthalpy at 298 K, in kJ/mol", "methods_and_checks": ["Single points, in Gaussian bases, on PBE0-D3(BJ) structures, with shared vibrational and spin–orbit terms. CCSD(T) is in a triple-zeta basis, with MP2's correction to quadruple zeta. A member may never have been made. The check that follows covers only the members that are marked as within it. On 16 measured enthalpies of reductive elimination (of H2, CH4, SiH4 or a halogen, mostly from groups 13 and 14), ωB97M-V is off by a mean of 11 kJ/mol (3.7%), and passes the marks that were set beforehand."], "members": [{"member": "ZrCl3(OEt) (Z = Cl)", "ωB97M-V": 267.0, "PBE0-D3(BJ)": 275.2, "r²SCAN-D4": 274.2, "ωB97M(2)": 274.3, "CCSD(T)": 272.3}, {"member": "Zr(NMe2)3(OEt) (Z = NMe2, dimethylamido)", "ωB97M-V": 227.0, "PBE0-D3(BJ)": 233.8, "r²SCAN-D4": 230.8, "ωB97M(2)": 229.3, "CCSD(T)": 230.1}, {"member": "Zr(OMe)3(OEt) (Z = OMe, methoxo)", "ωB97M-V": 225.4, "PBE0-D3(BJ)": 233.0, "r²SCAN-D4": 231.0, "ωB97M(2)": 228.2, "CCSD(T)": 230.1}, {"member": "Zr(OEt)4 (Z = OEt, ethoxo)", "ωB97M-V": 225.9, "PBE0-D3(BJ)": 233.2, "r²SCAN-D4": 231.1, "ωB97M(2)": 228.7, "CCSD(T)": 230.8}], "agreement": {"margin": 4.0, "all methods": {"on_each_member's_sign": {"agree": 4, "disagree": 0}, "on_each_pair's_order": {"agree": 3, "disagree": 0, "too_close_to_tell": 3}}, "PBE0-D3(BJ) against ωB97M-V": {"on_each_member's_sign": {"agree": 4, "disagree": 0}, "on_each_pair's_order": {"agree": 3, "disagree": 0, "too_close_to_tell": 3}, "mean_difference": 7.47, "mean_absolute_difference_as_percent_of_the_mean_size": 3.2, "mean_absolute_difference_in_changes_between_members_as_percent_of_their_mean_size": 3.6}, "r²SCAN-D4 against ωB97M-V": {"on_each_member's_sign": {"agree": 4, "disagree": 0}, "on_each_pair's_order": {"agree": 3, "disagree": 0, "too_close_to_tell": 3}, "mean_difference": 5.45, "mean_absolute_difference_as_percent_of_the_mean_size": 2.3, "mean_absolute_difference_in_changes_between_members_as_percent_of_their_mean_size": 8.4}, "ωB97M(2) against ωB97M-V": {"on_each_member's_sign": {"agree": 4, "disagree": 0}, "on_each_pair's_order": {"agree": 3, "disagree": 0, "too_close_to_tell": 3}, "mean_difference": 3.8, "mean_absolute_difference_as_percent_of_the_mean_size": 1.6, "mean_absolute_difference_in_changes_between_members_as_percent_of_their_mean_size": 11.9}, "CCSD(T) against ωB97M-V": {"on_each_member's_sign": {"agree": 4, "disagree": 0}, "on_each_pair's_order": {"agree": 3, "disagree": 0, "too_close_to_tell": 3}, "mean_difference": 4.5, "mean_absolute_difference_as_percent_of_the_mean_size": 1.9, "mean_absolute_difference_in_changes_between_members_as_percent_of_their_mean_size": 5.4}}}, {"quantity": "the saddle point's enthalpy over the separate reactants at 298 K, in kJ/mol", "methods_and_checks": ["Single points, in Gaussian bases, on PBE0-D3(BJ) structures, with shared vibrational and spin–orbit terms. CCSD(T) is in a triple-zeta basis, with MP2's correction to quadruple zeta. A member may never have been made. The check that follows covers only the members that are marked as within it. A check on 9 measured activation energies (of β-hydride elimination from alkyls of B, Al and Ga, and of the decay of SiH4, Si2H6 and GeH4) missed its marks, as only 5 gave a saddle in PBE0. With ωB97M-V added for such saddles, 9 of the same cases give one, and ωB97M-V is off by a mean of 10 kJ/mol (6.3%), and most on Si2H6, whose saddle lies under its products. Its changes between like molecules are 83% off, and too few are clear for a verdict."], "members": [{"member": "ZrCl3(OEt) (Z = Cl)", "note": "In enthalpy the saddle lies below the separate products, so parting those takes more than this barrier.", "ωB97M-V": 209.1, "PBE0-D3(BJ)": 217.8, "r²SCAN-D4": 212.2, "ωB97M(2)": 216.7, "CCSD(T)": 216.9}, {"member": "Zr(NMe2)3(OEt) (Z = NMe2, dimethylamido)", "note": "In enthalpy the saddle lies below the separate products, so parting those takes more than this barrier.", "ωB97M-V": 202.7, "PBE0-D3(BJ)": 212.3, "r²SCAN-D4": 207.2, "ωB97M(2)": 207.4, "CCSD(T)": 208.0}, {"member": "Zr(OMe)3(OEt) (Z = OMe, methoxo)", "note": "PBE0-D3(BJ) gave no saddle here that could be followed down to both sides, so for this barrier the structures and vibrations of the saddle and the reactants are ωB97M-V's. In enthalpy the saddle lies below the separate products, so parting those takes more than this barrier.", "ωB97M-V": 197.8, "PBE0-D3(BJ)": 204.8, "r²SCAN-D4": 194.2, "ωB97M(2)": 202.6, "CCSD(T)": 204.7}], "agreement": {"margin": 4.0, "all methods": {"on_each_member's_sign": {"agree": 3, "disagree": 0}, "on_each_pair's_order": {"agree": 2, "disagree": 0, "too_close_to_tell": 1}}, "PBE0-D3(BJ) against ωB97M-V": {"on_each_member's_sign": {"agree": 3, "disagree": 0}, "on_each_pair's_order": {"agree": 3, "disagree": 0}, "mean_difference": 8.43, "mean_absolute_difference_as_percent_of_the_mean_size": 4.2, "mean_absolute_difference_in_changes_between_members_as_percent_of_their_mean_size": 23.0}, "r²SCAN-D4 against ωB97M-V": {"on_each_member's_sign": {"agree": 3, "disagree": 0}, "on_each_pair's_order": {"agree": 3, "disagree": 0}, "mean_difference": 1.33, "mean_absolute_difference_as_percent_of_the_mean_size": 1.8, "mean_absolute_difference_in_changes_between_members_as_percent_of_their_mean_size": 71.7}, "ωB97M(2) against ωB97M-V": {"on_each_member's_sign": {"agree": 3, "disagree": 0}, "on_each_pair's_order": {"agree": 3, "disagree": 0}, "mean_difference": 5.7, "mean_absolute_difference_as_percent_of_the_mean_size": 2.8, "mean_absolute_difference_in_changes_between_members_as_percent_of_their_mean_size": 25.7}, "CCSD(T) against ωB97M-V": {"on_each_member's_sign": {"agree": 3, "disagree": 0}, "on_each_pair's_order": {"agree": 2, "disagree": 0, "too_close_to_tell": 1}, "mean_difference": 6.67, "mean_absolute_difference_as_percent_of_the_mean_size": 3.3, "mean_absolute_difference_in_changes_between_members_as_percent_of_their_mean_size": 22.1}}}]}